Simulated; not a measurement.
{"formula": "PbWO4I", "space_group": "C2/m", "property": "relaxed structure and formation energy", "method": {"name": "r²SCAN+rVV10", "program": "dft", "known_error": "On layered crystals in our tests, it missed measured formation enthalpies by 0.08 eV per atom and volumes by 1.9% on average. Its competing phases and elements may have used any of our builds. Put on one zero, their energies agreed within 0.13 meV per atom in nine of ten, but about one magnetic run in fifty ended in another state."}, "notes": ["The values with spin–orbit coupling rest on a further run, with no atom moved. All the others leave it out. In our tests on four compounds of Pb, formation energies lay 0.12 eV per atom below measured enthalpies on average without the coupling, and 0.03 below with it.", "The hull is built from a list of measured and predicted phases of these elements, in the same method. Most of those were relaxed by a learned potential and then loosely by DFT, which in a few left the potential's cell as it was.", "In our tests the cohesive energies of 22 transition metals missed by 0.4 eV per atom on average, and a compound carries its elements' errors in proportion.", "Without spin–orbit coupling, which lowers free atoms of Tl, Pb, Bi and Po, the cohesive energy is too high.", "A label such as O1 counts that element's sites, in the structure's order.", "Our list of phases has no other structure of this formula, so none was compared.", "The gap in r²SCAN+rVV10 is typically 20 to 30% too narrow, by our tests.", "With spin–orbit coupling a gap in r²SCAN+rVV10 is usually too narrow, so it needn't be nearer the real one than the gap without."], "structure": {"cell": {"a": 11.841, "b": 7.219, "c": 7.12, "beta": 104.64}, "sites": [["Pb", "4i", 0.2288, 0, 0.3411], ["W", "4i", 0.1277, 0, 0.7657], ["O", "4i", 0.0233, 0, 0.2444], ["O", "4i", 0.2121, 0, 0.0111], ["O", "8j", 0.1639, 0.1949, 0.6386], ["I", "4i", 0.4673, 0, 0.8059]], "relaxed_in": "r²SCAN+rVV10", "before_relaxation": {"source": "a calculated one from the Alexandria database", "space_group": "C2/m", "cell": {"a": 12.501, "b": 7.243, "c": 7.452, "beta": 103.33}, "sites": [["Pb", "4i", 0.2161, 0, 0.3241], ["W", "4i", 0.1305, 0, 0.758], ["O", "4i", 0.0175, 0, 0.2726], ["O", "4i", 0.1966, 0, 0.0023], ["O", "8j", 0.1741, 0.1998, 0.6439], ["I", "4i", 0.4736, 0, 0.8156]]}}, "values": {"formation_energy_eV_per_atom": -1.684, "energy_above_hull_meV_per_atom": 124, "cohesive_energy_eV_per_atom": 5.16, "band_gap_eV": 1.29, "gap_is_direct": false, "least_direct_gap_eV": 1.47, "density_g_per_cm3": 6.56, "volume_Å3_per_atom": 21.03, "magnetic_order": "none", "formation_energy_with_spin_orbit_eV_per_atom": -1.627, "band_gap_with_spin_orbit_eV": 1.16, "least_direct_gap_with_spin_orbit_eV": 1.31, "dimensions_of_bonding": 2, "is_polar": false, "nearest_neighbours_Å": {"W–O": 1.77, "Pb–O": 2.31, "I–I": 2.68}, "neighbours": {"Pb": "6 O at 2.31 to 2.81 Å", "W": "4 O (1 at 1.77 and 3 at 1.78 Å) [WO₄ tetrahedron, angles 104 to 111°]", "O1": "1 W at 1.77 Å and 1 Pb at 2.35 Å (W–O–Pb 166°)", "O2": "1 W at 1.78 Å and 1 Pb at 2.31 Å (W–O–Pb 152°)", "O3": "1 W at 1.78 Å and 2 Pb at 2.53 and 2.81 Å", "I": "1 I at 2.68 Å"}, "shortest_distances_of_other_pairs_Å": {"Pb–W": 3.52}, "lowest_mixture_of_other_formulas": [{"formula": "PbWO4", "space_group": "I4_1/a", "share_of_atoms": 0.857, "formation_energy_eV_per_atom": -2.109, "structure_is_from": "the Materials Project"}, {"formula": "I2", "share_of_atoms": 0.143}], "energy_above_that_mixture_meV_per_atom": 124}, "notes_on_the_results": {"notes": ["DFT reaches this structure both by itself and after a learned potential has taken the relaxation's first steps. No distortion of lower symmetry was looked for, except any that an order of spins or orbitals brings, so the crystal may be unstable against one.", "Through its 6 O, Pb shares edges with 2 Pb and 1 W, and corners with 4 W. Through its 4 O, W shares an edge with 1 Pb, and corners with 4 Pb. That count leaves out I.", "The strongest bonds, judged by their lengths, form layers and separate I₂ groups, and the shortest contact between those is Pb–O at 2.81 Å. That joins two of one kind of part, and not parts of different kinds.", "The formation energy is relative to fcc Pb, bcc W, O₂ molecules and solid I₂.", "No moments survive from a start with parallel spins.", "The band gap is indirect, from the zone-boundary point k = (1, 0, 0) to the zone-boundary point k = (1, 0, −0.5). The least direct gap lies at the zone-boundary point k = (1, 0, −0.5). Here k is in the reciprocal axes of the conventional cell."]}, "run_times": {"relaxation_and_ground_state": ["The learned potential PET-MAD, first guess at the structure, which DFT may not use (14 atoms): 23 s on 4 vCPUs (AMD EPYC).", "r²SCAN+rVV10 single point (14 atoms, 48 k-points, spin-polarised): 13 s on 16 vCPUs (Intel Xeon).", "r²SCAN+rVV10 single point, 2 runs (14 atoms): 21 s (24 k-points) and 83 s (36 k-points, spin-polarised) on 4 vCPUs (Intel Xeon).", "r²SCAN+rVV10 relaxation, 4 runs (14 atoms): from 8 s (24 k-points, 6 steps) to 16 s (144 k-points, 2 steps) on 16 vCPUs (Intel Xeon), summing to 49 s.", "r²SCAN+rVV10 single point with band energies, 3 runs (14 atoms, 48 k-points): from 8 s (bands at 41 k-points) to 11 s (bands at 76 k-points) on 16 vCPUs (Intel Xeon), summing to 28 s.", "r²SCAN+rVV10+SOC single point with band energies, 2 runs (14 atoms, 24 k-points): 17 s (bands at 12 k-points) and 24 s (with a search for the band edges over many further k-points) on 16 vCPUs (Intel Xeon).", "Together these used 43 vCPU-minutes."]}}